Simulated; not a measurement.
{"formula": "Gd3Mg3HgIn2", "space_group": "P-62m", "property": "orbital make-up of the electronic states", "method": {"name": "r²SCAN, with Löwdin's projections of the states", "program": "our DFT code", "known_error": "In our tests on 61 crystals, our DFT code and VASP agreed within 0.05 eV on a centre and 1 point on a share nine times in ten, but another choice of orbitals often changes a share by 10 to 60% of itself, and typically moves a centre by 0.1 eV, or by 0.3 for an early metal's d and 0.7 for a metal's p."}, "notes": ["Our DFT code projects the states on free atoms' orbitals, made orthogonal by Löwdin's method, and our own script averages over energy, so counts and shares are approximate.", "A shell's centre is the mean energy of the middle 80% of its filled states, over all its element's atoms, and its marks are the means around their 10% and 90% points. Its count includes its share of the bonds, so a formally empty shell has one too.", "r²SCAN puts Gd's filled 4f states about 3 eV too high, and its empty ones too low.", "Energies are from the Fermi level, and states are counted down to −12 eV, or −17 for Gd 5d, Hg 5d, In 5s and In 5p. A shell may have gaps between its marks, so its centre is a mean and needn't be a level. Weight in a distant band can pull a mark far out, and the centre too.", "Densities of states are of both spins, and are converged to about 5%, except beside narrow peaks and in dips. Those at the Fermi level are averaged over about 0.1 eV, so beside a steep edge they take in its tail.", "The rest of the states lies in shells that aren't named, such as most elements' outer s, or in no orbital, as between the atoms. Most metals' empty p shells aren't projected on, so their neighbours' counts and shares take in part of that weight.", "The d shell of Gd is wide enough to take in part of the neighbours' states, so its weight in the filled states and at the Fermi level can be too high.", "These states are calculated without spin–orbit coupling, which would split Gd 4f, Hg 5d and In 5p.", "The remaining notes are on the crystal's structure and ground state.", "r²SCAN can choose the wrong magnetic order in a metal."], "caution": "The crystal's structure or ground state is in some doubt; see the notes after the results.", "structure": {"cell": {"a": 7.554, "c": 4.639}, "sites": [["Gd", "3f", 0.4186, 0, 0], ["Mg", "3g", 0.7614, 0, 0.5], ["Hg", "1a", 0, 0, 0], ["In", "2d", "1/3", "2/3", 0.5]], "relaxed_in": "r²SCAN", "starting_structure": "a calculated one from the Open Quantum Materials Database"}, "values": {"filled_shells": {"Gd 5d": {"electrons_per_atom": 2.3, "centre_eV": -1.49, "lower_mark_eV": -5.1, "upper_mark_eV": -0.3}, "Gd 4f": {"electrons_per_atom": 7.0, "centre_eV": -5.61, "lower_mark_eV": -5.7, "upper_mark_eV": -5.6}, "Hg 5d": {"electrons_per_atom": 9.9, "centre_eV": -7.72, "lower_mark_eV": -7.9, "upper_mark_eV": -7.6}, "In 5s": {"electrons_per_atom": 1.3, "centre_eV": -5.54, "lower_mark_eV": -6.6, "upper_mark_eV": -2.9}, "In 5p": {"electrons_per_atom": 2.9, "centre_eV": -1.49, "lower_mark_eV": -3.5, "upper_mark_eV": -0.4}}, "states_at_the_fermi_level_per_eV_per_atom": 0.41, "mean_states_per_eV_per_atom_in_ranges_from_the_fermi_level": {"−1.5 to 0 eV": 0.73, "−0.3 to 0 eV": 0.57, "0 to 0.3 eV": 0.3, "0 to 1.5 eV": 1.02}, "shares_at_the_fermi_level_percent": {"Gd 5d": 50, "In 5p": 27, "Gd 4f": 3, "the rest": 20}, "states_at_the_fermi_level_per_eV_per_atom_of_its_element": {"Gd 5d": 0.61, "Gd 4f": 0.037, "Hg 5d": 0.008, "In 5s": 0.007, "In 5p": 0.5}}, "ground_state": {"method": "r²SCAN", "program": "our DFT code", "energy_above_hull_meV_per_atom": 0, "magnetic_order": "antiferromagnetic", "kind_of_order_is_decided_in_this_method": false}, "notes_on_the_results": {"notes": ["Within 1.5 eV of the Fermi level the density of states, per eV and atom and averaged over about 0.1 eV, is highest (8.24) at the upper end of that range. Within 1.5 eV of the Fermi level it is lowest (0.19) at +0.40 eV.", "The remaining notes are on the crystal's structure and ground state.", "The magnetic order is undecided, since the lowest states are too close to rank with confidence.", "In its magnetic order, a distortion shifts atoms by up to 0.01 Å, which is averaged out in the structure that is given."]}, "run_times": {"this_property": ["Our DFT code, r²SCAN single point with density of states (18 atoms, 120 k-points, 630-point k-mesh for the density of states, spin-polarised): 2.6 min on 16 vCPUs (AMD EPYC)."]}}